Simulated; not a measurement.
{"formula": "ZnRhF6", "space_group": "P-31c", "property": "relaxed structure and formation energy", "method": {"name": "r²SCAN", "program": "dft", "known_error": "On oxides and halides in our tests, it missed measured formation enthalpies by 0.07 eV per atom and volumes by 1% on average. Its competing phases and elements may have used any of our builds. Put on one zero, their energies agreed within 0.13 meV per atom in nine of ten, but about one magnetic run in fifty ended in another state."}, "notes": ["A learned potential took the relaxation's first steps, and DFT finished it. No distortion of lower symmetry was looked for, except any that an order of spins or orbitals brings, so the crystal may be unstable against one.", "The hull is built from a list of measured and predicted phases of these elements, in the same method. Most of those were relaxed by a learned potential and then loosely by DFT, which in a few left the potential's cell as it was.", "In our tests the cohesive energies of 22 transition metals missed by 0.4 eV per atom on average, and a compound carries its elements' errors in proportion.", "The formation energy is relative to hcp Zn, fcc Rh and F₂ molecules.", "The calculation leaves out spin–orbit coupling, which is strong on Rh, and can change or remove the moments, and with them the order and any gap.", "r²SCAN can choose the wrong magnetic order, or give one to a crystal that really has none."], "caution": "Some of these results are doubtful; see the notes after them.", "values": {"formation_energy_eV_per_atom": -2.04, "energy_above_hull_meV_per_atom": 6, "cohesive_energy_eV_per_atom": 3.56, "band_gap_eV": 0.42, "gap_is_direct": false, "least_direct_gap_eV": 0.43, "density_g_per_cm3": 4.87, "volume_Å3_per_atom": 12.03, "magnetic_order": "antiferromagnetic", "kind_of_order_is_decided_in_this_method": true, "net_moment_μB_per_formula_unit": 0.0, "dimensions_of_bonding": 3, "is_polar": false, "nearest_neighbours_Å": {"Rh–F": 1.92, "Zn–F": 2.02}, "neighbours": {"Zn": "6 F at 2.02 Å [ZnF₆ octahedron, angles 87 to 95°]", "Rh": "6 F at 1.92 Å [RhF₆ octahedron]", "F": "1 Rh at 1.92 Å and 1 Zn at 2.02 Å (Rh–F–Zn 136°)"}, "shortest_distances_of_other_pairs_Å": {"Zn–Rh": 3.65}, "lowest_mixture_of_other_formulas": [{"formula": "ZnRhF7", "space_group": "Imma", "share_of_atoms": 0.562, "formation_energy_eV_per_atom": -1.901, "structure_is_from": "our own calculations"}, {"formula": "RhF3", "space_group": "R-3c", "share_of_atoms": 0.25, "formation_energy_eV_per_atom": -1.811, "structure_is_from": "the Materials Project"}, {"formula": "ZnF2", "space_group": "P4_2/mnm", "share_of_atoms": 0.188, "formation_energy_eV_per_atom": -2.591, "structure_is_from": "the Materials Project"}], "energy_above_that_mixture_meV_per_atom": -33}, "structure": {"cell": {"a": 4.905, "c": 9.239}, "sites": [["Zn", "2c", "1/3", "2/3", 0.25], ["Rh", "2b", 0, 0, 0], ["F", "12i", 0.0113, 0.3227, 0.1218]], "relaxed_in": "r²SCAN", "before_relaxation": {"source": "a calculated one from the Alexandria database", "space_group": "P-31c", "cell": {"a": 5.026, "c": 9.357}, "sites": [["Zn", "2c", "1/3", "2/3", 0.25], ["Rh", "2b", 0, 0, 0], ["F", "12i", 0.0141, 0.3233, 0.1215]]}}, "notes_on_the_results": {"notes": ["Through its 6 F, Zn shares corners with 6 Rh. Through its 6 F, Rh shares corners with 6 Zn.", "The crystal lies 6 meV per atom above another structure of this formula, one from the Materials Project in space group R-3. That structure has a formation energy of −2.046 eV per atom and 12.2 Å³ per atom, and is listed with 8 atoms in its primitive cell. On its own mesh of k-points, that structure's gap is 0.3 eV in r²SCAN (a full calculation may find another magnetic order, and a gap that differs by about 1 eV). The Materials Project or the COD lists a sample in that space group.", "The band gap is indirect, from a point near k = (0.31, −0.02, 0.06) to Γ. The least direct gap lies at Γ. Here k is in the reciprocal axes of the conventional cell.", "Without a U, the gap in r²SCAN of a compound with moments on an open d shell can be several times too narrow."]}, "run_times": {"relaxation_and_ground_state": ["The learned potential PET-MAD, first guess at the structure, which DFT may not use (16 atoms): 11 s on 4 vCPUs (Intel Xeon).", "r²SCAN single point, 4 runs (16 atoms): from 10 s (144 k-points, light settings) to 16 s (192 k-points, spin-polarised, light settings) on 4 vCPUs (AMD EPYC), summing to 53 s.", "r²SCAN single point, 8 runs (spin-polarised): from 8 s (16 atoms, 144 k-points, light settings) to 46 s (64 atoms, 48 k-points, light settings) on 16 vCPUs (AMD EPYC), summing to 2.5 min.", "r²SCAN relaxation (16 atoms, 144 k-points, spin-polarised, 6 steps): 16 s on 16 vCPUs (AMD EPYC).", "r²SCAN single point with band energies, 2 runs (16 atoms, 256 k-points, spin-polarised): 11 s (bands at 64 k-points) and 21 s (bands at 105 k-points) on 16 vCPUs (AMD EPYC).", "Together these used 58 vCPU-minutes."]}}